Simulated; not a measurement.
{"material": "amorphous SiO₂/largely crystalline HfO₂ with an oxide layer of Sc, at 3.6×10¹⁴ cations/cm²", "family": "thinner and thicker dipole layers between amorphous silica and largely crystalline hafnia", "design": {"dopant": "Sc", "codopant": null, "share": 50, "cations": 4}, "added_cations_1e14_per_cm2": {"Sc": 3.63}, "method": "Learned potentials made this structure. NEP89 quenched the two films, and PET-MAD relaxed them, and then, with every mass set to 25 u, melted the middle of the stack at 5000 K, held it at 3200 K for 4.5 ps, cooled it to 1400 K in 9 ps and then to 100 K, and relaxed it. r²SCAN at 500 eV (PAW, Γ point, dipole correction) then relaxed it for up to 12 steps, towards 0.12 eV/Å. Atoms tagged 0 stayed where the potentials put them, and those tagged 2 moved as one body. The undoped stacks' and crystalline oxides' values were calculated beforehand in the DFT code, with the same PAW files. A threshold shift is the vacuum step of a blank, which is the same stack with a layer of HfO₂, less this stack's. The blank's layer has as many cations as this one. What HSE06 adds to the blank is taken from a blank with eight. No cell was tested for whether bonds still join the silica to the hafnia.", "check_against_measurements": "At this dose the method failed its check. With La, Al and Y, mean shifts from the blank were 0.165 V off, where predicting no shift gives 0.166, though the three came out in the measured order. From the stack with no layer, which wasn't the check's zero, they were 0.05 V off. The measured values were interpolated or scaled from other doses, and the other elements and quantities are unchecked at this one. Measured with Sc alone, in other stacks: −0.05 V for a whole film of its oxide, with fixed charge taken out (Adachi et al., ECS Transactions 11(4), 157, 2007).", "limits": "There is no silicon channel, gate metal or fixed charge, and the layer was put at the interface by hand. The potentials have no explicit long-range electrostatics. PET-MAD's energies favour large dipoles more than r²SCAN's do, so it probably exaggerates differences between layers. The slab's free faces can set its gap. The melt's height is fixed by an assumed volume for each oxide, which the added thickness mostly repeats.", "note": "This is one small glass. Its step scatters from glass to glass by 0.6 to 1.2 V, depending on the layer, so only the mean of many is a prediction. A state's shares are as the DFT code divides it among the atoms, and another division would give other shares.", "zero_of_the_shifts": "The blank only adds HfO₂ to HfO₂, which should shift nothing, yet its vacuum step lies 0.21 ± 0.05 V from that of the stack with no layer, for an unknown cause. So the zero of these shifts is unsure by about that much, and those from the blank were mostly more negative than the measured ones. This layer's mean shift is negative from the blank and positive from the stack with no layer, so the calculation doesn't show which way it moves a threshold.", "threshold_shift_of_all_cells_V": {"mean": -0.007, "standard_error": 0.067, "cells": 128, "mean_from_the_stack_with_no_layer": 0.206}, "r2SCAN": {"vacuum_step_hafnia_less_silica_eV": -1.544, "slab_gap_eV": 4.246, "highest_filled_state_shares": {"O": 0.94, "Si": 0.0, "Hf": 0.04, "Sc": 0.02}, "lowest_empty_state_shares": {"O": 0.41, "Si": 0.0, "Hf": 0.51, "Sc": 0.08}, "threshold_shift_V": 0.081, "largest_force_left_eV_per_angstrom": 0.105, "dopants": {"Sc": {"effective_coordination_number": 4.53, "oxygen_bond_angstrom": 2.06, "share_of_its_oxygens_on_Si": 0.35, "share_of_its_oxygens_on_Hf": 0.65}}, "Si_O_Si_bridges": 43, "oxygens_on_one_Si": 10, "O_O_bonds": 0}, "structure_from_the_learned_potentials": {"cell_angstrom": [10.5, 10.5, 27.0], "elements": "O Si O Si O O Si Si O Si O Si O O O O Si O O O O Si Si O O O Si O O O O O Si O O O O Si O O O O Si O O Si Si Si O O O Si O O Si O O O O O O Si Si O O O O O Si Si Si Si O O O O O Hf O Hf O Hf O O O O Hf O O O Hf O O O Hf Hf O O O O O Hf O O O Hf O O O O O Hf Hf Hf Hf Hf Hf O O Hf O O O O Hf Hf O Hf O O Hf O Hf O O O O Hf Hf Hf O O O O O Sc O O Sc O O O Sc Sc", "tags": "1100011110000011101010000110011010101000100101000000110010011111111111001212111211112212122112111112212212221221121221222122121222221111221212111111111111", "positions_angstrom": [[2.735, 0.865, 13.106], [7.099, 2.144, 10.938], [5.775, 4.204, 5.29], [0.482, 7.724, 5.933], [7.397, 4.171, 7.299], [2.851, 3.6, 9.652], [5.5, 10.342, 10.628], [6.351, 9.109, 13.411], [5.584, 4.932, 13.672], [7.151, 4.893, 5.853], [1.87, 5.605, 8.168], [2.647, 4.184, 8.179], [4.549, 8.046, 6.191], [10.038, 4.964, 7.164], [7.16, 2.67, 9.41], [6.142, 5.914, 10.888], [6.002, 6.899, 9.659], [0.224, 9.252, 5.388], [7.456, 7.701, 9.501], [6.677, 8.81, 7.304], [5.68, 1.371, 11.115], [1.114, 0.074, 5.841], [10.056, 5.0, 5.533], [2.691, 8.866, 8.094], [0.391, 0.531, 7.209], [0.586, 7.134, 12.222], [2.771, 3.931, 11.223], [0.072, 7.45, 7.508], [1.223, 1.496, 5.06], [10.297, 6.45, 9.744], [8.293, 1.114, 11.381], [8.544, 4.627, 5.029], [3.39, 8.762, 9.591], [0.797, 4.043, 5.053], [0.254, 0.73, 12.143], [3.434, 2.932, 5.344], [6.678, 10.166, 9.504], [5.918, 7.465, 6.822], [4.088, 4.281, 7.443], [10.306, 6.548, 5.051], [5.457, 2.295, 13.891], [8.363, 1.619, 7.394], [0.286, 5.98, 8.189], [1.614, 2.988, 11.848], [2.669, 10.062, 5.894], [9.873, 7.468, 11.019], [9.507, 0.617, 8.017], [7.537, 9.067, 8.649], [5.611, 6.534, 8.114], [2.092, 7.518, 5.881], [8.942, 9.605, 8.121], [4.738, 3.371, 6.247], [2.45, 5.515, 11.297], [9.989, 0.971, 9.537], [7.131, 2.637, 7.784], [1.788, 3.089, 7.306], [8.607, 6.965, 11.816], [5.706, 2.26, 7.017], [6.842, 6.506, 5.885], [9.755, 9.137, 10.852], [3.974, 10.221, 10.046], [9.688, 0.305, 10.989], [5.48, 3.531, 12.858], [4.718, 7.892, 9.878], [4.149, 3.569, 11.956], [2.998, 7.26, 13.192], [5.788, 9.414, 11.916], [2.308, 8.139, 10.636], [1.365, 1.715, 12.822], [2.215, 7.023, 11.819], [1.808, 2.898, 5.669], [3.081, 8.616, 6.529], [6.884, 3.425, 11.965], [1.941, 8.973, 21.967], [6.941, 0.404, 16.186], [5.442, 8.971, 21.963], [5.33, 7.816, 18.082], [0.416, 6.409, 17.733], [7.293, 8.23, 16.608], [3.692, 2.574, 21.529], [1.946, 0.002, 18.274], [3.536, 1.482, 17.769], [4.083, 5.427, 16.124], [3.457, 2.522, 15.749], [3.694, 4.043, 20.139], [7.194, 4.042, 20.148], [4.103, 1.022, 14.474], [1.95, 6.53, 21.912], [7.126, 5.382, 16.156], [0.191, 4.046, 20.151], [7.191, 2.569, 21.534], [1.952, 7.841, 18.042], [5.397, 0.036, 18.263], [8.941, 6.529, 21.919], [1.528, 3.413, 15.766], [0.201, 1.169, 17.762], [5.197, 2.557, 17.868], [1.832, 4.911, 14.373], [1.987, 5.32, 18.246], [1.945, 3.722, 21.959], [7.196, 1.317, 19.948], [5.591, 9.251, 16.634], [3.7, 6.571, 19.953], [0.184, 1.32, 19.953], [0.67, 7.534, 15.851], [5.444, 5.16, 20.436], [0.189, 9.292, 20.154], [7.195, 6.57, 19.957], [8.867, 0.492, 18.292], [3.69, 9.291, 20.147], [8.94, 3.72, 21.967], [1.937, 9.153, 16.578], [8.718, 3.957, 15.665], [3.693, 7.822, 21.54], [3.733, 6.616, 17.762], [0.191, 7.825, 21.547], [8.942, 5.161, 20.443], [3.762, 7.983, 16.056], [5.443, 1.277, 21.899], [7.192, 7.822, 21.543], [3.691, 1.316, 19.948], [8.364, 2.418, 14.517], [7.194, 9.289, 20.149], [5.443, 6.527, 21.913], [0.367, 6.167, 14.348], [0.19, 2.573, 21.537], [1.844, 2.533, 17.706], [5.443, 10.405, 20.43], [0.194, 6.572, 19.962], [8.94, 8.973, 21.971], [1.94, 10.409, 20.436], [5.439, 3.719, 21.96], [7.119, 6.631, 17.747], [10.134, 2.623, 16.525], [0.332, 10.359, 16.208], [8.994, 5.901, 18.247], [1.94, 1.281, 21.904], [8.94, 10.409, 20.437], [7.015, 1.441, 17.885], [1.945, 5.162, 20.437], [7.514, 3.142, 17.087], [8.938, 1.278, 21.91], [9.082, 5.335, 14.068], [5.466, 5.317, 18.296], [0.925, 2.249, 14.284], [4.371, 6.547, 14.432], [3.57, 0.028, 16.271], [0.082, 5.038, 16.182], [8.564, 0.562, 14.963], [6.171, 7.488, 13.656], [5.246, 9.765, 14.472], [7.792, 9.753, 13.715], [5.572, 4.116, 16.64], [7.204, 5.955, 12.618]]}, "structure_after_r2SCAN": {"cell_angstrom": [10.5, 10.5, 27.0], "elements": "O Si O Si O O Si Si O Si O Si O O O O Si O O O O Si Si O O O Si O O O O O Si O O O O Si O O O O Si O O Si Si Si O O O Si O O Si O O O O O O Si Si O O O O O Si Si Si Si O O O O O Hf O Hf O Hf O O O O Hf O O O Hf O O O Hf Hf O O O O O Hf O O O Hf O O O O O Hf Hf Hf Hf Hf Hf O O Hf O O O O Hf Hf O Hf O O Hf O Hf O O O O Hf Hf Hf O O O O O Sc O O Sc O O O Sc Sc", "tags": "1100011110000011101010000110011010101000100101000000110010011111111111001212111211112212122112111112212212221221121221222122121222221111221212111111111111", "positions_angstrom": [[2.647, 0.899, 12.917], [7.024, 2.112, 10.924], [5.775, 4.204, 5.29], [0.482, 7.724, 5.933], [7.397, 4.171, 7.299], [2.832, 3.56, 9.629], [5.472, 10.316, 10.552], [6.238, 9.006, 13.273], [5.394, 4.928, 13.509], [7.151, 4.893, 5.853], [1.87, 5.605, 8.168], [2.647, 4.184, 8.179], [4.549, 8.046, 6.191], [10.038, 4.964, 7.164], [7.114, 2.66, 9.407], [6.139, 5.834, 10.806], [5.972, 6.89, 9.653], [0.224, 9.252, 5.388], [7.419, 7.724, 9.536], [6.677, 8.81, 7.304], [5.614, 1.322, 11.112], [1.114, 0.074, 5.841], [10.056, 5.0, 5.533], [2.691, 8.866, 8.094], [0.391, 0.531, 7.209], [0.529, 7.124, 12.145], [2.643, 3.888, 11.185], [0.072, 7.45, 7.508], [1.223, 1.496, 5.06], [10.22, 6.418, 9.719], [8.213, 1.081, 11.351], [8.544, 4.627, 5.029], [3.354, 8.728, 9.579], [0.797, 4.043, 5.053], [0.151, 0.671, 12.128], [3.434, 2.932, 5.344], [6.652, 10.202, 9.428], [5.918, 7.465, 6.822], [4.088, 4.281, 7.443], [10.306, 6.548, 5.051], [5.339, 2.351, 13.95], [8.363, 1.619, 7.394], [0.286, 5.98, 8.189], [1.417, 2.987, 11.739], [2.669, 10.062, 5.894], [9.79, 7.452, 10.978], [9.507, 0.617, 8.017], [7.537, 9.067, 8.649], [5.611, 6.534, 8.114], [2.092, 7.518, 5.881], [8.942, 9.605, 8.121], [4.738, 3.371, 6.247], [2.369, 5.478, 11.241], [9.96, 0.97, 9.54], [7.131, 2.637, 7.784], [1.788, 3.089, 7.306], [8.601, 6.929, 11.883], [5.706, 2.26, 7.017], [6.842, 6.506, 5.885], [9.652, 9.113, 10.81], [3.945, 10.185, 10.007], [9.601, 0.275, 10.963], [5.336, 3.487, 12.803], [4.643, 7.813, 9.888], [3.974, 3.435, 11.956], [3.009, 7.322, 13.006], [5.802, 9.302, 11.75], [2.203, 8.106, 10.535], [1.241, 1.711, 12.731], [2.144, 7.001, 11.723], [1.808, 2.898, 5.669], [3.081, 8.616, 6.529], [6.753, 3.382, 11.942], [1.582, 8.79, 21.673], [6.645, 0.226, 15.959], [5.082, 8.788, 21.669], [5.007, 7.646, 17.824], [0.047, 6.3, 17.446], [6.994, 8.047, 16.374], [3.333, 2.39, 21.235], [1.605, -0.158, 17.971], [3.241, 1.335, 17.513], [3.703, 5.292, 15.853], [3.274, 2.503, 15.602], [3.335, 3.86, 19.844], [6.834, 3.858, 19.853], [3.961, 0.981, 14.315], [1.591, 6.347, 21.617], [6.737, 5.199, 15.875], [-0.168, 3.863, 19.856], [6.832, 2.386, 21.239], [1.608, 7.708, 17.736], [5.05, -0.127, 17.987], [8.582, 6.346, 21.624], [1.306, 3.459, 15.65], [-0.099, 1.065, 17.505], [4.895, 2.405, 17.678], [1.452, 4.916, 14.134], [1.606, 5.161, 17.899], [1.586, 3.538, 21.665], [6.836, 1.133, 19.653], [5.314, 9.087, 16.393], [3.341, 6.388, 19.658], [-0.175, 1.137, 19.658], [0.3, 7.463, 15.56], [5.085, 4.977, 20.141], [-0.17, 9.108, 19.859], [6.835, 6.386, 19.662], [8.555, 0.36, 17.986], [3.331, 9.108, 19.852], [8.58, 3.537, 21.673], [1.605, 9.03, 16.274], [8.417, 3.748, 15.434], [3.334, 7.639, 21.245], [3.395, 6.48, 17.483], [-0.168, 7.641, 21.252], [8.582, 4.978, 20.148], [3.476, 7.892, 15.82], [5.084, 1.094, 21.605], [6.832, 7.638, 21.249], [3.331, 1.133, 19.653], [8.247, 2.155, 14.341], [6.834, 9.105, 19.854], [5.084, 6.344, 21.618], [-0.063, 6.084, 14.076], [-0.169, 2.39, 21.243], [1.573, 2.394, 17.505], [5.083, 10.222, 20.136], [-0.166, 6.389, 19.667], [8.58, 8.789, 21.677], [1.581, 10.225, 20.142], [5.08, 3.536, 21.665], [6.763, 6.413, 17.463], [9.901, 2.607, 16.377], [-0.034, 10.271, 15.912], [8.64, 5.708, 17.972], [1.581, 1.098, 21.609], [8.581, 10.226, 20.142], [6.679, 1.289, 17.617], [1.585, 4.979, 20.143], [7.155, 2.967, 16.783], [8.578, 1.095, 21.616], [8.701, 5.099, 13.829], [5.084, 5.137, 18.006], [0.838, 2.219, 14.206], [4.236, 6.504, 14.262], [3.232, -0.06, 15.957], [-0.303, 4.98, 15.906], [8.434, 0.322, 14.892], [6.043, 7.408, 13.554], [5.062, 9.694, 14.23], [7.698, 9.572, 13.6], [5.17, 3.895, 16.32], [7.104, 5.867, 12.569]]}, "run_times": ["melt and quench of 2 cells with the learned potential PET-MAD, 64 runs (154 atoms): 1,883 to 4,346 s each on 4 vCPUs (AMD EPYC, Intel Xeon).", "r²SCAN relaxation, 128 runs (154 atoms): 101 to 874 s each on 16 vCPUs (AMD EPYC, Intel Xeon).", "HSE06 single point, 4 runs (154 atoms): 328 to 434 s each on 16 vCPUs (AMD EPYC)."]}